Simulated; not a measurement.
{"formula": "Y3ScSi2C", "space_group": "Immm", "property": "optical response and colour of a metal", "method": {"name": "r²SCAN", "program": "dft", "known_error": "In our tests on 21 metals, its reflectance near 633 nm missed the measured one by 4 percentage points in the median, but by 19 to 28 in copper, TiN and AuAl₂, and in an earlier test by 38 in VN."}, "notes": ["The spectrum is that of independent particles, without local fields or spin–orbit coupling. The free electrons' damping isn't calculated, but taken as 0.1 eV. The transitions between bands are smeared by 0.1 eV, and their lifetimes, which would smooth peaks and dips, are left out.", "A reflectance is a flat surface's at normal incidence, and the colour is that of its mirror reflection in daylight. They and ε are means over polarisations. The film is free-standing and has that mean ε, and the sunlight is AM1.5G. The sphere is far smaller than the wavelength, and a value for a range is a mean over photon energy."], "caution": "Some of these results are doubtful; see the notes after them.", "values": {"unscreened_plasma_energy_of_free_electrons_eV": null, "polarisation_of_plasmon_and_onset": "none, as they are those of the mean ε", "lowest_plasmon_eV": null, "interband_onset_eV": null, "reflectance_percent": {"450 nm": 42, "550 nm": 47, "633 nm": 49, "650 nm": 48}, "permittivity_at_633_nm": {"ε1": 8.0, "ε2": 20}, "interband_ε2": {"0.5 eV": 20, "0.75 eV": 20, "1 eV": 20, "1.25 eV": 16, "1.5 eV": 15, "2 eV": 20, "3 eV": 9.2, "5 eV": 6.9}, "colour_CIELAB": {"L*": 74, "a*": 1, "b*": 6, "C*": 6}, "sunlight_absorbed_by_an_opaque_piece_percent": 54, "daylight_through_a_10_nm_film_percent": 27, "width_of_hyperbolic_range_eV": 0.0, "absorption_of_a_small_sphere_in_water_um2_per_um3": {"400 to 700 nm": 16, "700 to 1350 nm": 4.6}, "mean_interband_ε2_from_800_to_2500_nm": 18}, "structure": {"cell": {"a": 4.426, "b": 4.627, "c": 15.106}, "sites": [["Y", "2a", 0, 0, 0], ["Y", "4j", 0.5, 0, 0.333], ["Sc", "2c", 0.5, 0.5, 0], ["Si", "4j", 0.5, 0, 0.1358], ["C", "2d", 0.5, 0, 0.5]], "relaxed_in": "r²SCAN", "starting_structure": "a calculated one from the Alexandria database"}, "ground_state": {"method": "r²SCAN", "program": "dft", "energy_above_hull_meV_per_atom": 44, "magnetic_order": "none"}, "notes_on_the_results": {"notes": ["In this method it is a semimetal, whose few free carriers depend on how the Fermi level is smeared. Their plasma energy comes out about 1.3 eV (1.2 along a, 1.1 along b and 1.5 along c), which is too rough to count as a value, and the plasmon gets none either.", "Up to 8 eV, the mean ε₂ of the transitions between bands has local peaks of 22 at 0.8 eV, 20 at 2.0 eV and 13 at 4.0 eV. It is already over 1 at 0.3 eV, the lowest energy that is looked at, so no onset is given.", "At 633 nm, depending on the polarisation, it reflects 48% along a, 48% along b and 51% along c, a contrast of 3 points.", "The absorption of a small sphere of it in water has no strong, clear peak between 0.5 and 5 eV, but rises to 64 μm² per μm³ by 5 eV. The sphere's plasmon needs ε₁ near −3.5 and a small ε₂.", "From 4.26 eV to 6.07 eV, ε₁ is negative for one polarisation and positive for another, and that is the widest of several such stretches. But to count as hyperbolic it has to be larger in size than ε₂ in both, and no such range is 0.05 eV wide. Within that stretch it comes nearest at 5.40 eV, where ε is 1.0 + 6.9i along a, −3.0 + 6.1i along b and 1.3 + 6.6i along c."]}, "run_times": {"this_property": ["r²SCAN single point with independent-particle optics (7 atoms, 392 k-points, 196-point k-mesh for the optics, 94 bands, k·p interpolation between the k-points): 79 s on 4 vCPUs (Intel Xeon)."]}}